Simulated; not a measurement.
{"formula": "K2Hf(PO4)2", "space_group": "P-3", "property": "relaxed structure and formation energy", "method": {"name": "r²SCAN", "program": "dft", "known_error": "On oxides and halides in our tests, it missed measured formation enthalpies by 0.07 eV per atom and volumes by 1% on average. Its competing phases and elements may have used any of our builds. Put on one zero, their energies agreed within 0.13 meV per atom in nine of ten, but about one magnetic run in fifty ended in another state."}, "notes": ["A learned potential took the relaxation's first steps, and DFT finished it. No distortion of lower symmetry was looked for, except any that an order of spins or orbitals brings, so the crystal may be unstable against one.", "The values with spin–orbit coupling rest on a further run, with no atom moved. All the others leave it out.", "The hull is built from a list of measured and predicted phases of these elements, in the same method. Most of those were relaxed by a learned potential and then loosely by DFT, which in a few left the potential's cell as it was.", "In our tests the cohesive energies of 22 transition metals missed by 0.4 eV per atom on average, and a compound carries its elements' errors in proportion.", "A label such as O1 counts that element's sites, in the structure's order.", "The formation energy is relative to bcc K, hcp Hf, black P (measured enthalpies usually start from red P or else from white P, which lies higher) and O₂ molecules.", "Our list of phases has no other structure of this formula, so none was compared.", "The gap in r²SCAN is typically 20 to 30% too narrow, by our tests."], "values": {"formation_energy_eV_per_atom": -2.84, "energy_above_hull_meV_per_atom": 0, "cohesive_energy_eV_per_atom": 5.73, "band_gap_eV": 5.76, "gap_is_direct": false, "least_direct_gap_eV": 5.81, "density_g_per_cm3": 3.57, "volume_Å3_per_atom": 15.97, "magnetic_order": "none", "formation_energy_with_spin_orbit_eV_per_atom": -2.839, "band_gap_with_spin_orbit_eV": 5.75, "least_direct_gap_with_spin_orbit_eV": 5.8, "dimensions_of_bonding": 3, "is_polar": false, "nearest_neighbours_Å": {"P–O": 1.51, "Hf–O": 2.07, "K–O": 2.62}, "neighbours": {"K": "7 O (1 at 2.62, 3 at 2.86 and 3 at 2.98 Å)", "Hf": "6 O at 2.07 Å [HfO₆ octahedron]", "P": "4 O (1 at 1.51 and 3 at 1.55 Å)", "O1": "1 P at 1.51 Å and 4 K (1 at 2.62 and 3 at 2.98 Å)", "O2": "1 P at 1.55 Å, 1 Hf at 2.07 Å (P–O–Hf 145°) and 1 K at 2.86 Å"}, "shortest_distances_of_other_pairs_Å": {"K–P": 3.29}, "lowest_mixture_of_other_formulas": [{"formula": "KHf2(PO4)3", "space_group": "R-3c", "share_of_atoms": 0.554, "formation_energy_eV_per_atom": -3.001, "structure_is_by_analogy": true}, {"formula": "K4P2O7", "space_group": "C2", "share_of_atoms": 0.4, "formation_energy_eV_per_atom": -2.448, "structure_is_by_analogy": true}, {"formula": "HfO2", "space_group": "P2_1/c", "share_of_atoms": 0.046, "formation_energy_eV_per_atom": -3.802, "structure_is_from": "the Materials Project"}], "energy_above_that_mixture_meV_per_atom": -23}, "structure": {"cell": {"a": 5.154, "c": 9.026}, "sites": [["K", "2d", "1/3", "2/3", 0.3495], ["Hf", "1a", 0, 0, 0], ["P", "2d", "1/3", "2/3", 0.8069], ["O", "2d", "1/3", "2/3", 0.6396], ["O", "6g", 0.0867, 0.3599, 0.8661]], "relaxed_in": "r²SCAN", "before_relaxation": {"source": "a calculated one, made by putting other elements into a structure from the Materials Project or the Crystallography Open Database and relaxing it with the learned potential PET-OMat", "space_group": "P-3", "cell": {"a": 5.236, "c": 9.11}, "sites": [["K", "2d", "1/3", "2/3", 0.3486], ["Hf", "1a", 0, 0, 0], ["P", "2d", "1/3", "2/3", 0.8073], ["O", "2d", "1/3", "2/3", 0.64], ["O", "6g", 0.0978, 0.3577, 0.8663]]}}, "notes_on_the_results": {"notes": ["Through its 6 O, Hf shares corners with 6 P. Through its 4 O, P shares corners with 3 Hf. That count leaves out K.", "The relaxed crystal is itself among the listed phases, one from OQMD.", "No moments survive from a start with parallel spins.", "The band gap is indirect, from A to Γ. The least direct gap lies at Γ."]}, "run_times": {"relaxation_and_ground_state": ["The learned potential PET-MAD, first guess at the structure, which DFT may not use (13 atoms): 11 s on 4 vCPUs (AMD EPYC).", "r²SCAN single point, 3 runs (13 atoms): from 8 s (36 k-points) to 18 s (196 k-points) on 4 vCPUs (Intel Xeon), summing to 39 s.", "r²SCAN relaxation (13 atoms, 48 k-points, 6 steps): 17 s on 4 vCPUs (Intel Xeon).", "r²SCAN single point with band energies, 2 runs (13 atoms, 48 k-points): 12 s (bands at 6 k-points) and 29 s (bands at 52 k-points) on 4 vCPUs (Intel Xeon).", "r²SCAN+SOC single point with band energies (13 atoms, 36 k-points, bands at 10 k-points): 9 s on 16 vCPUs (Intel Xeon).", "Together these used 9.6 vCPU-minutes."]}}